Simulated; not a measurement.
{"property": "XPS core-level shifts at a defect", "host": "β-Ga₂O₃", "formula": "Ga2O3", "space_group": "C2/m", "defect": "N on a site of O next to an interstitial H", "symbol": "N_O–H_i(0)", "charge": 0, "series": ["Core-level shifts of N in β-Ga₂O₃", "Core-level shifts of the host's atoms around a guest on a site of O next to an interstitial H in β-Ga₂O₃"], "method": "Every value is calculated by DFT, and not measured, in the plane-wave PAW program VASP 6.6.1. The cell has 170 sites, on a lattice from r²SCAN in our DFT code, with one mean-value k-point, a cutoff of 410 eV, a finer grid for the density than usual and the PAW files Ga_d_GW, H, N and O. The start is the lowest state of this charge in an earlier search of many sites, shapes and spins, in r²SCAN and HSE06. Its relaxation is in the meta-GGA r²SCAN, as a closed shell. That state's bonds, charges and core levels are used to choose at most three atoms, within 5.5 Å of the defect. On that structure, r²SCAN, the screened hybrid HSE06 and the GGA PBEsol give each one's binding energy as the difference of two total energies (ΔSCF), without and with a whole core hole. Its electron leaves the cell, the valence electrons relax, and the atoms and the other core electrons are held. The hole has no spin, and there is no spin–orbit coupling. Such an energy holds a constant of the PAW file, so only its shift is given, from a reference in the same supercell. Our own code aligns each cell with the perfect one by its far atoms' core levels, and takes out the potential of a charged defect's images, as Kumagai and Oba's point charges (Phys. Rev. B 89, 195205) in the crystal's calculated static permittivity. Bader charges are from critic2, with the smooth valence density summed in the whole density's basins, so they can differ from all-electron ones. The warm-ups start from neutral atoms' density, which in a charged cell draws a harmless warning from VASP's mixer (BRMIX).", "definitions": "A positive shift is to a higher binding energy. It's that between two peaks of one sample, with one Fermi level, in the limit of few defects. A defect that moves the Fermi level also moves all the peaks together, which isn't counted. A charged defect's own potential is counted, with no screening by free carriers or by a nearby defect of the other sign. The initial-state part is from the Kohn–Sham core level in the ground state, and the screening part is the rest, which is negative where the electrons screen the hole better than at the reference. The final state is the one that an SCF with a closed shell reached, and there are no satellites, widths or intensities. Few atoms lie beside a dilute defect, so a shift doesn't show that its peak could be seen. A small v is a vacancy.", "lab_check": "This method missed its lab check, whose mark was a mean miss of 25%. On 36 shifts of a host's atom with one or two known bonds changed, r²SCAN's mean miss was 0.63 eV, or 56% of the measured shifts' mean size (59% in HSE06 and 52% in PBEsol). Of the 34 that were measured at 0.3 eV or more, it gave 33 the right sign and 1 almost no shift, but it gave the smaller shift of Si–H in silicon the wrong sign. All are lines of O, C, Si, Ge or As, so no metal's line was checked, and none was measured at a lone defect in a bulk crystal. They are of the same bond at a surface, at an interface or in a film, where its strain, screening and charge differ. Our shift was too large in 13 of the 14 where our defect was charged (mostly O–H), and too small in 15 of the 22 where it was neutral. On 6 shifts between two forms of a guest, mostly in heavily doped or implanted samples, r²SCAN's mean miss was 2.55 eV (89%), with every sign right. Most of that miss is from two shifts in SiO₂ between forms of opposite charge, which it made about 2.5 times too large.", "known_error": "In our tests in r²SCAN, a cell about twice as large moved 35 shifts at 16 charged defects by a mean 0.02 eV (1.5% of their mean size) and at most 0.08, and 12 shifts at 6 neutral ones by a mean 0.04 eV (6%) and at most 0.15, at a deep defect in silicon. A cutoff of 600 eV with harder PAW files for the light elements moved 20 shifts by a mean 0.01 eV (0.7%). Like atoms' core levels in the perfect cells differ by up to 0.04 eV, and mostly by under 0.01, so a shift of under 0.1 eV means little. Searching 61 defects again, with three times the random moves, found a lower state at 7 of their 183 stable charges (4%).", "notes": ["H has no core level."], "lines": [{"line": "N 1s", "atom": "N1", "which": "the defect's own N", "neighbours_in_r²SCAN": "1 H at 1.03 Å and 3 Ga at 1.88 to 1.96 Å", "Bader_charge_in_r²SCAN_e": -1.53, "against": "the line of N_O(-1) in the same crystal", "shift_eV": {"r²SCAN": 1.74, "HSE06": 1.75, "PBEsol": 1.55}, "agreement_between_methods": "The three methods agree on the sign. They span 0.20 eV, or 12% of their mean size.", "parts_in_r²SCAN_eV": {"initial_state": 1.26, "screening": 0.48}, "alignment_and_images_included_in_r²SCAN_eV": 0.32, "reference_sites_in_r²SCAN": [{"neighbours": "4 Ga at 1.85 to 1.97 Å", "Bader_charge_e": -1.59}]}, {"line": "Ga 2p", "atom": "Ga4", "which": "the Ga whose bonds the defect changes most, or one of several such, which is on or near a site of its own, 1.9 Å from the nearest part of the defect", "neighbours_in_r²SCAN": "3 O at 1.83 to 1.89 Å and 1 N at 1.88 Å", "Bader_charge_in_r²SCAN_e": 1.84, "against": "the line of Ga on the same kind of site in the perfect crystal", "shift_eV": {"r²SCAN": -0.2, "HSE06": -0.21, "PBEsol": -0.18}, "shift_from_the_mean_line_of_all_its_sites_eV": {"r²SCAN": -0.15, "HSE06": -0.16, "PBEsol": -0.11}, "agreement_between_methods": "The three methods agree on the sign. They span 0.03 eV, or 15% of their mean size.", "parts_in_r²SCAN_eV": {"initial_state": -0.09, "screening": -0.11}, "alignment_and_images_included_in_r²SCAN_eV": 0.02, "reference_sites_in_r²SCAN": [{"is_this_atom's": true, "share": 0.5, "neighbours": "4 O at 1.84 to 1.87 Å", "Bader_charge_e": 1.91, "shift_from_the_mean_eV": 0.04}, {"share": 0.5, "neighbours": "6 O at 1.94 to 2.08 Å", "Bader_charge_e": 2.0, "shift_from_the_mean_eV": -0.04}]}, {"line": "O 1s", "atom": "O3", "which": "of the O at and around the defect, the one with the largest initial-state shift, which is on or near a site of its own, 1.7 Å from the nearest part of the defect", "neighbours_in_r²SCAN": "3 Ga at 1.86 to 1.98 Å", "Bader_charge_in_r²SCAN_e": -1.3, "against": "the line of O on the same kind of site in the perfect crystal", "shift_eV": {"r²SCAN": 0.2, "HSE06": 0.21, "PBEsol": 0.22}, "shift_from_the_mean_line_of_all_its_sites_eV": {"r²SCAN": 0.33, "HSE06": 0.34, "PBEsol": 0.33}, "agreement_between_methods": "The three methods agree on the sign. They span 0.02 eV, or 10% of their mean size.", "parts_in_r²SCAN_eV": {"initial_state": 0.3, "screening": -0.1}, "alignment_and_images_included_in_r²SCAN_eV": 0.02, "reference_sites_in_r²SCAN": [{"share": 0.33, "neighbours": "4 Ga at 1.87 to 2.08 Å", "Bader_charge_e": -1.31, "shift_from_the_mean_eV": 0.1}, {"is_this_atom's": true, "share": 0.33, "neighbours": "3 Ga at 1.84 to 1.94 Å", "Bader_charge_e": -1.3, "shift_from_the_mean_eV": 0.12}, {"share": 0.33, "neighbours": "3 Ga at 1.84 to 1.94 Å", "Bader_charge_e": -1.3, "shift_from_the_mean_eV": -0.22}]}], "structure_in_r²SCAN": {"shape": "One N lies on a 3-fold site of O, with 1 H at 1.03 Å and 3 Ga at 1.88 to 1.96 Å. One H lies between the sites, with 1 N at 1.03 Å and 1 O at 1.67 Å. Those two atoms are 1.03 Å apart. The site of O that holds N is of kind 2 of 3, which has 3 Ga at 1.84 to 1.94 Å in the perfect crystal.", "largest_force_eV_per_Å": 0.02, "triplet_above_the_closed_shell_at_this_structure_and_k_point_eV": 3.63, "nearest_and_most_shifted_atoms": {"columns": "atom, x, y and z (Å from the defect's middle), Bader charge (e), and initial-state shift (eV; Ga 2p, N 1s and O 1s) from its own site in the perfect crystal, or for one of the defect's own atoms from its reference", "rows": ["N1 0.102 0.000 -0.505 -1.53 +1.26", "H2 -0.102 0.001 0.505 +0.47 –", "O3 -0.461 -0.001 2.141 -1.30 +0.30", "Ga4 -0.889 -1.537 -0.953 +1.84 -0.09", "Ga5 -0.888 1.536 -0.958 +1.84 -0.09", "Ga6 2.053 -0.001 -0.368 +1.94 -0.04", "Ga7 0.546 1.540 2.429 +1.90 +0.10", "Ga8 0.546 -1.543 2.430 +1.90 +0.10", "O9 1.863 1.546 1.110 -1.31 -0.08", "O10 1.863 -1.549 1.111 -1.31 -0.08", "O11 -2.224 1.531 0.383 -1.31 -0.05", "O12 -2.225 -1.534 0.386 -1.31 -0.05", "Ga13 -2.412 -0.002 1.795 +1.99 +0.13", "O14 2.416 1.545 -1.481 -1.30 -0.01", "O15 2.417 -1.547 -1.479 -1.30 -0.01", "O16 0.109 3.059 -0.648 -1.30 -0.06", "O17 0.903 0.000 -3.482 -1.30 +0.09"]}, "references": {"N_O(-1)": "One N lies on a 4-fold site of O, with 4 Ga at 1.85 to 1.97 Å. The site of O that holds N is of kind 1 of 3, which has 4 Ga at 1.87 to 2.07 Å in the perfect crystal."}, "primitive_cell_Å": ["0.0000 3.0398 0.0000", "-1.3888 0.0000 5.6410", "6.1283 -1.5199 0.0022"], "supercell_matrix": [[-2, -2, -1], [-4, 1, 0], [1, -1, -2]], "nearest_image_Å": 12.6}, "run_times": ["r²SCAN relaxation in VASP, with core levels and a triplet's single point, 2 runs (170 to 171 atoms): 1,278 to 2,000 s each on 16 vCPUs (AMD EPYC).", "r²SCAN relaxation of the perfect cell in VASP, with core levels (170 atoms): 1,010 s on 16 vCPUs (AMD EPYC).", "r²SCAN single point in VASP, and its Bader charges in critic2, 3 runs (170 to 171 atoms): 513 to 812 s each on 16 vCPUs (AMD EPYC).", "r²SCAN single points without a core hole and with each, in VASP, from a semilocal warm-up, 4 runs (170 to 171 atoms): 1,488 to 2,180 s each on 16 vCPUs (AMD EPYC).", "HSE06 single point without a core hole, in VASP, from a semilocal warm-up, 3 runs (170 to 171 atoms): 2,408 to 3,787 s each on 16 vCPUs (AMD EPYC, Intel Xeon).", "HSE06 single point with a core hole, in VASP, from a semilocal warm-up, 9 runs (170 to 171 atoms): 1,926 to 3,341 s each on 16 vCPUs (AMD EPYC, Intel Xeon).", "PBEsol single points without a core hole and with each, in VASP, from a semilocal warm-up, 4 runs (170 to 171 atoms): 427 to 1,138 s each on 16 vCPUs (AMD EPYC, Intel Xeon).", "PBEsol single point without a core hole, in VASP, from a semilocal warm-up (170 atoms): 371 s on 16 vCPUs (AMD EPYC)."]}